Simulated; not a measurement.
{"formula": "La2Pd4CuP3", "space_group": "P-4m2", "property": "relaxed structure and formation energy", "method": {"name": "r²SCAN", "program": "dft", "known_error": "On compounds other than oxides and halides in our tests, it missed measured formation enthalpies by 0.06 eV per atom and volumes by 1.6% on average. Its competing phases and elements may have used any of our builds. Put on one zero, their energies agreed within 0.13 meV per atom in nine of ten, but about one magnetic run in fifty ended in another state."}, "notes": ["A learned potential took the relaxation's first steps, and DFT finished it. No distortion of lower symmetry was looked for, except any that an order of spins or orbitals brings, so the crystal may be unstable against one.", "The hull is built from a list of measured and predicted phases of these elements, in the same method. Most of those were relaxed by a learned potential and then loosely by DFT, which in a few left the potential's cell as it was.", "In our tests the cohesive energies of 22 transition metals missed by 0.4 eV per atom on average, and a compound carries its elements' errors in proportion.", "The states at the Fermi level are averaged over about 0.1 eV.", "A label such as Pd1 counts that element's sites, in the structure's order.", "Our list of phases has no other structure of this formula, so none was compared."], "values": {"formation_energy_eV_per_atom": -0.984, "energy_above_hull_meV_per_atom": 86, "cohesive_energy_eV_per_atom": 4.82, "band_gap_eV": 0.0, "states_at_fermi_level_per_eV_per_atom": 0.36, "unenhanced_sommerfeld_coefficient_mJ_per_K2_per_mol_of_atoms": 0.84, "density_g_per_cm3": 7.99, "volume_Å3_per_atom": 17.87, "magnetic_order": "none", "dimensions_of_bonding": 3, "is_polar": false, "nearest_neighbours_Å": {"Pd–P": 2.39, "Pd–Cu": 2.44, "La–P": 3.22}, "neighbours": {"La": "6 P (4 at 3.22 and 2 at 3.25 Å), 8 Pd (4 at 3.24 and 4 at 3.28 Å) and 2 Cu at 3.25 Å [LaP₆ trigonal prism; 1 more P at 3.75 Å]", "Pd1 and Pd2": "4 P at 2.51 Å, 4 Pd at 3.02 Å and 4 La at 3.24 Å [PdP₄ tetrahedron, angles 106 to 117°]", "Pd3": "3 P (1 at 2.39 and 2 at 2.44 Å), 2 Cu at 2.44 Å and 4 La at 3.28 Å", "Cu": "4 Pd at 2.44 Å and 4 La at 3.25 Å", "P1": "4 Pd at 2.44 Å and 4 La at 3.25 Å [distorted PPd₄La₄ triangular dodecahedron]", "P2": "5 Pd (1 at 2.39 and 4 at 2.51 Å) and 4 La at 3.22 Å"}, "lowest_mixture_of_other_formulas": [{"formula": "La2Pd4P3", "space_group": "I-4m2", "share_of_atoms": 0.9, "formation_energy_eV_per_atom": -1.188, "structure_is_by_analogy": true}, {"formula": "Cu", "share_of_atoms": 0.1}], "energy_above_that_mixture_meV_per_atom": 86}, "structure": {"cell": {"a": 4.276, "c": 9.773}, "sites": [["La", "2g", 0, 0.5, 0.2489], ["Pd", "1a", 0, 0, 0], ["Pd", "1b", 0.5, 0.5, 0], ["Pd", "2g", 0, 0.5, 0.6205], ["Cu", "1c", 0.5, 0.5, 0.5], ["P", "1d", 0, 0, 0.5], ["P", "2g", 0, 0.5, 0.8651]], "relaxed_in": "r²SCAN", "before_relaxation": {"source": "a calculated one from the Alexandria database", "space_group": "P-4m2", "cell": {"a": 4.289, "c": 9.847}, "sites": [["La", "2g", 0, 0.5, 0.2495], ["Pd", "1a", 0, 0, 0], ["Pd", "1b", 0.5, 0.5, 0], ["Pd", "2g", 0, 0.5, 0.6228], ["Cu", "1c", 0.5, 0.5, 0.5], ["P", "1d", 0, 0, 0.5], ["P", "2g", 0, 0.5, 0.8652]]}}, "notes_on_the_results": {"notes": ["Through its 6 P, La shares faces with 2 La, edges with 2 La and 9 Pd, and corners with 8 La (La–P–La 125 to 140°) and 10 Pd. Through their 4 P, Pd1 and Pd2 each share edges with 4 La and 4 Pd, and corners with 8 La and 8 Pd (Pd–P–Pd 117 to 122°). Through its 3 P, Pd3 shares edges with 5 La, and corners with 2 La and 10 Pd (Pd–P–Pd 103 to 122°). That count leaves out Cu.", "The formation energy is relative to double hcp La, fcc Pd (ferromagnetic in r²SCAN, unlike the real metal; the moments lower that metal by about 10 meV per Pd atom), fcc Cu and black P (measured enthalpies usually start from red P or else from white P, which lies higher).", "No lower state came from starting with parallel spins."]}, "run_times": {"relaxation_and_ground_state": ["The learned potential PET-MAD, first guess at the structure, which DFT may not use (10 atoms): 19 s on 4 vCPUs (AMD EPYC).", "r²SCAN single point, 5 runs (10 atoms): from 11 s (192 k-points, light settings) to 22 s (486 k-points) on 4 vCPUs (AMD EPYC), summing to 88 s.", "r²SCAN relaxation (10 atoms, 256 k-points, 5 steps): 14 s on 16 vCPUs (AMD EPYC).", "r²SCAN single point with band energies (10 atoms, 256 k-points, bands at 126 k-points): 14 s on 16 vCPUs (AMD EPYC).", "Together these used 15 vCPU-minutes."]}}